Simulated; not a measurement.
{"formula": "K3AlP2", "space_group": "P-1", "property": "point defect", "of": {"defect": "Mg on Al's site", "site": ["Al", "2i", 0.3491, 0.2213, 0.5748]}, "method": {"name": "r²SCAN+rVV10 supercell at one k-point, searched from several starting structures in PBEsol, corrected for its size, and set against HSE06's band edges", "program": "VASP 6.6.1, with our DFT code for the band edges and the permittivity, and pydefect 0.10.1 for the correction", "known_error": "Twenty-four acceptors' levels were 0.26 eV from measured ones on average, and mostly too deep; formation energies were 0.5 eV off for Schottky and Frenkel pairs, nearly all in halides, and a like calculation of neutral oxygen vacancies was 0.8 eV off."}, "notes": ["Charges from +1 to −1 were calculated, in a supercell of 96 atoms whose images lie 12.3 Å apart. There, at one mean-value k-point, away from Γ, VASP relaxed twelve defect structures with PBEsol, and then, with r²SCAN+rVV10, the best at each charge that the defect held. A relaxation stops, often at its first step in the second functional, once it is predicted to gain under 4 meV more in the first or 8 meV in the second, and that gain is counted. One that runs out of steps may have up to 50 meV left. The size correction (after Kumagai and Oba) uses a static permittivity of 8.7 to 13.0 by axis. Of three sites it is on the one that is lowest at a charge of −1, by 0.53 and 0.61 eV in PBEsol. Its other charges were started only there, and on another site its levels may differ. Of the four sites that Al has, only three were calculated.", "Only the nearest neighbours are listed, so longer bonds may be left out."], "caution": "Some of these results are doubtful; see the notes after them.", "structure": {"cell": {"a": 8.789, "b": 11.744, "c": 15.141, "alpha": 72.58, "beta": 73.25, "gamma": 71.86}, "sites": [["K", "2i", 0.0134, 0.3792, 0.0851], ["K", "2i", 0.0092, 0.425, 0.6597], ["K", "2i", 0.0367, 0.0813, 0.2432], ["K", "2i", 0.1552, 0.0842, 0.807], ["K", "2i", 0.1785, 0.9197, 0.4719], ["K", "2i", 0.2809, 0.2485, 0.8818], ["K", "2i", 0.31, 0.7624, 0.1821], ["K", "2i", 0.3222, 0.398, 0.194], ["K", "2i", 0.326, 0.6217, 0.482], ["K", "2i", 0.3371, 0.573, 0.7448], ["K", "2i", 0.4642, 0.9004, 0.6504], ["K", "2i", 0.4796, 0.1075, 0.0874], ["Al", "2i", 0.0927, 0.8574, 0.9912], ["Al", "2i", 0.1399, 0.2669, 0.4462], ["Al", "2i", 0.3434, 0.6114, 0.9904], ["Al", "2i", 0.3491, 0.2213, 0.5748], ["P", "2i", 0.0126, 0.7072, 0.6568], ["P", "2i", 0.0911, 0.6615, 0.1056], ["P", "2i", 0.1363, 0.1286, 0.5918], ["P", "2i", 0.1722, 0.0128, 0.0377], ["P", "2i", 0.2805, 0.7803, 0.8576], ["P", "2i", 0.3422, 0.3688, 0.4307], ["P", "2i", 0.406, 0.4092, 0.9604], ["P", "2i", 0.4954, 0.828, 0.318]], "relaxed_in": "r²SCAN+rVV10", "starting_structure": "a measured one from the Crystallography Open Database"}, "values": {"host_band_gap_eV": 1.41, "stable_charges": [0, -1], "further_charges_may_be_stable": true, "transition_levels": [{"charges": "0/-1", "above_valence_band_eV": null, "below_conduction_band_eV": null}], "formation_energy_with_fermi_level_at_valence_band_top_eV": {"0": null, "-1": 1.09}, "formation_energy_with_fermi_level_in_mid_gap_eV": 0.39, "growth_for_these_energies": {"favours_the_defect": "most", "chemical_potentials_from_elements_at_0_K_eV": {"Mg": -1.28, "Al": -1.22}, "in_equilibrium_with": ["solid K₆AlP₃ (structure by analogy)", "solid K₅P₄ (structure by analogy)", "solid KMgP from the Materials Project"]}}, "ground_state": {"method": "r²SCAN+rVV10", "program": "our DFT code", "energy_above_hull_meV_per_atom": 0, "magnetic_order": "none"}, "notes_on_the_results": {"notes": ["Aligned by the mean electrostatic potential, HSE06's valence-band top lies 0.29 eV below r²SCAN+rVV10's, and its conduction-band bottom 0.11 eV above r²SCAN+rVV10's, whose gap is 1.01 eV with the supercell's settings. Unless it is said below, a deep level stays put while those edges move, so its depth changes by that edge's shift.", "The level (0/−1) isn't settled: at a charge of 0, the search for a trapped hole found only one that has at most a quarter of its orbital on any one atom, and whose depth this method can't give. Such a carrier can still be a small polaron that one atom shares with its neighbours. By r²SCAN or r²SCAN+rVV10, with the self-interaction taken out, most that we examined had over two thirds of their orbital on seven atoms. It isn't known whether the defect can turn positive.", "At a charge of −1, it has 3 P at 2.43 to 2.55 Å and 1 Al at 2.95 Å, where Al had 3 P at 2.25 to 2.36 Å and 1 Al at 2.88 Å.", "These further numbers aren't settled. A state at a charge of 0 isn't counted, since a carrier might trap itself more deeply. If it is counted, then by r²SCAN+rVV10's own states, at +1, 0 and −1, (0/−1) lies 1.12 eV inside the valence band. At a charge of 0 the search for a trapped hole found one that is bound by 0.41 eV, but only 18% of it lies on its leading atom. The distortion that traps the hole costs 0.22 eV, so that its light would peak at 0.78 eV.", "These numbers aren't settled, and are only for information. With the Fermi level at the valence-band top, the formation energy came out at 0.86 eV or less at a charge of 0. A bound isn't a run's energy, but that of the next charge with a weakly bound carrier added.", "With the Fermi level at the valence-band top, the formation energy is 1.74 eV at a charge of +1. By these runs that charge is never stable, and in a larger cell the defect may not keep it.", "With the Fermi level less than 0.32 eV below the conduction-band bottom its energy is below zero, so it would form until it had pushed the Fermi level back.", "The remaining notes are on the crystal's structure and ground state.", "An estimate puts this formula's other structure higher. It rests on a stored DFT result in our DFT code's r²SCAN, shifted by a fit to the scale of our DFT code's r²SCAN+rVV10. Only the shift depends on a structure that a learned potential relaxed.", "At its size, the gap in r²SCAN+rVV10 is typically 20 to 40% too narrow, by our tests, and can be under half the real one."]}, "run_times": {"this_property": ["Our DFT code, r²SCAN single point, 2 runs (48 atoms): 13 s (8 k-points) and 27 s (32 k-points) on 16 vCPUs (AMD EPYC).", "Our DFT code, r²SCAN single point with band energies, 3 runs (48 atoms): from 16 s (8 k-points, bands at 7 k-points) to 35 s (8 k-points, bands at 40 k-points) on 16 vCPUs, summing to 72 s.", "Our DFT code, HSE06 single point (48 atoms, 4 k-points): 3.8 min on 32 vCPUs (Intel Xeon).", "Our DFT code, r²SCAN DFPT Γ-point phonons, permittivity and Born charges with their ground state (48 atoms, 18 k-points, further k-points of its own for the field's response): 13 min on 16 vCPUs (Intel Xeon).", "pydefect, finite-size charge corrections, 14 runs: 2 to 3 s each on 4 vCPUs, summing to 33 s.", "Its runs, timed or not, include those on the perfect crystal, and any on an element, but not those behind its hull of competing phases."]}}